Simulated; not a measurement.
{"formula": "Sc3CoSb2", "space_group": "Pnma", "property": "orbital make-up of the electronic states", "method": {"name": "r²SCAN, with Löwdin's projections of the states", "program": "our DFT code", "known_error": "In our tests on 61 crystals, our DFT code and VASP agreed within 0.05 eV on a centre and 1 point on a share nine times in ten, but another choice of orbitals often changes a share by 10 to 60% of itself, and typically moves a centre by 0.1 eV, or by 0.3 for an early metal's d and 0.7 for a metal's p."}, "notes": ["Our DFT code projects the states on free atoms' orbitals, made orthogonal by Löwdin's method, and our own script averages over energy, so counts and shares are approximate.", "A shell's centre is the mean energy of the middle 80% of its filled states, over all its element's atoms, and its marks are the means around their 10% and 90% points. Its count includes its share of the bonds, so a formally empty shell has one too.", "Energies are from the Fermi level, and states are counted down to −12 eV, or −17 for Sc 3d, Sb 5s and Sb 5p. A shell may have gaps between its marks, so its centre is a mean and needn't be a level. Weight in a distant band can pull a mark far out, and the centre too.", "Densities of states are of both spins, and are converged to about 5%, except beside narrow peaks and in dips. Those at the Fermi level are averaged over about 0.1 eV, so beside a steep edge they take in its tail.", "The rest of the states lies in shells that aren't named, such as most elements' outer s, or in no orbital, as between the atoms. Most metals' empty p shells aren't projected on, so their neighbours' counts and shares take in part of that weight.", "The d shell of Sc is wide enough to take in part of the neighbours' states, so its weight in the filled states and at the Fermi level can be too high.", "These states are calculated without spin–orbit coupling, which would split Sb 5p.", "The remaining notes are on the crystal's structure and ground state.", "r²SCAN puts the magnetic metals Cr, Fe and Co too low in energy beside many of their compounds, so one that has been made can seem unstable, most of all where that element is among its competing phases."], "caution": "The crystal's structure or ground state is in some doubt; see the notes after the results.", "structure": {"cell": {"a": 11.217, "b": 4.118, "c": 11.06}, "sites": [["Sc", "4c", 0.0606, 0.25, 0.1257], ["Sc", "4c", 0.2392, 0.25, 0.7885], ["Sc", "4c", 0.382, 0.25, 0.0465], ["Co", "4c", 0.1279, 0.25, 0.3519], ["Sb", "4c", 0.3093, 0.25, 0.4913], ["Sb", "4c", 0.4981, 0.25, 0.8068]], "relaxed_in": "r²SCAN", "starting_structure": "a calculated one from the Alexandria database"}, "values": {"filled_shells": {"Sc 3d": {"electrons_per_atom": 1.9, "centre_eV": -1.97, "lower_mark_eV": -5.7, "upper_mark_eV": -0.3}, "Co 3d": {"electrons_per_atom": 8.0, "centre_eV": -1.72, "lower_mark_eV": -3.3, "upper_mark_eV": -0.8}, "Sb 5s": {"electrons_per_atom": 1.5, "centre_eV": -10.25, "lower_mark_eV": -10.9, "upper_mark_eV": -8.2}, "Sb 5p": {"electrons_per_atom": 4.0, "centre_eV": -3.54, "lower_mark_eV": -5.2, "upper_mark_eV": -1.6}}, "states_at_the_fermi_level_per_eV_per_atom": 0.45, "mean_states_per_eV_per_atom_in_ranges_from_the_fermi_level": {"−1.5 to 0 eV": 0.86, "−0.3 to 0 eV": 0.42, "0 to 0.3 eV": 0.59, "0 to 1.5 eV": 0.77}, "shares_at_the_fermi_level_percent": {"Sc 3d": 63, "Co 3d": 17, "Sb 5p": 7, "the rest": 13}, "states_at_the_fermi_level_per_eV_per_atom_of_its_element": {"Sc 3d": 0.57, "Co 3d": 0.46, "Sb 5s": 0.006, "Sb 5p": 0.09}}, "ground_state": {"method": "r²SCAN", "program": "our DFT code", "energy_above_hull_meV_per_atom": 55, "magnetic_order": "antiferromagnetic"}, "notes_on_the_results": {"notes": ["Within 1.5 eV of the Fermi level the density of states, per eV and atom and averaged over about 0.1 eV, is highest (1.55) at −1.40 eV. It stays above half of that from −2.03 to −0.93 eV, which reaches beyond those 1.5 eV. Within 1.5 eV of the Fermi level it is lowest (0.39) at −0.10 eV.", "The remaining notes are on the crystal's structure and ground state.", "DFT often gives a metal weak moments that the real one lacks, so this one's may not be real."]}, "run_times": {"this_property": ["Our DFT code, r²SCAN single point with density of states, 2 runs (24 atoms, 144 k-points, 576-point k-mesh for the density of states, spin-polarised): 17 to 28 min each on 16 vCPUs (Intel Xeon)."]}}